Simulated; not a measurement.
{"formula": "FeCr2O4", "space_group": "Fd-3m", "property": "the elastic constants, and the bulk, shear and Young's moduli", "method": {"name": "small strains, starting from the crystal as relaxed in revPBE", "program": "our DFT code", "run_in": "revPBE", "as_run": ["Our DFT code strained the relaxed crystal, in revPBE."], "in_general": "The cell is strained slightly along each independent direction, its atoms are relaxed, and the elastic constants are read from the stresses, in the ground state's own method and magnetic order. The moduli are Hill's means for a dense polycrystal at 0 K. They say how a perfect crystal gives at first, and nothing of when it yields or breaks. Our DFT code, VASP or ABINIT gives the forces and stresses, and our own scripts fit the constants to them. Outside our DFT code they also relax the atoms, and they correct VASP's stress for its cutoff.", "caveats": ["The ground state's runs didn't search the filling of the open d or f shell, so a state of lower energy, perhaps with a gap, may have been missed."]}, "notes": ["Our DFT code strained the relaxed crystal, in revPBE."], "values": {"bulk_modulus_in_GPa": 167, "shear_modulus_in_GPa": 68, "Young's_modulus_in_GPa": 179}, "structure": {"origin_choice": 2, "cell": {"a": 8.453}, "sites": [["Fe", "8a", 0.125, 0.125, 0.125], ["Cr", "16d", 0.5, 0.5, 0.5], ["O", "32e", 0.2615, 0.2615, 0.2615]], "relaxed_in": "revPBE", "starting_structure": "a measured one from the Crystallography Open Database"}, "notes_on_the_results": {"notes": ["Elastic constants in GPa (atoms relaxed under strains of about 2%): C₁₁ = 234, C₁₂ = 134, C₄₄ = 83.1.", "A polycrystal, by Hill's mean: bulk modulus 167 GPa, shear modulus 67.8 GPa, Young's modulus 179 GPa, Poisson's ratio 0.32."]}, "run_times": {"this_calculation": ["Our DFT code, revPBE relaxation in a fixed cell for the elastic constants, 3 runs (14 atoms, 12×12×12 k-mesh, spin-polarised): from 11 s (2 steps) to 2.3 min (5 steps) on 16 vCPUs (AMD EPYC), summing to 4.7 min."]}}